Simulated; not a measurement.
{"film": "amorphous In–Ga–Zn oxide (In:Ga:Zn = 2:1:2)", "defect": "one H in an oxygen vacancy", "method": "Plane-wave PAW DFT in VASP 6.6.1, with the potentials In_d, Ga_d_GW, Zn, O and H, at 450 eV, in a periodic amorphous cell of about 72 metal atoms, made self-consistent at the one k-point (¼, ¼, ¼). Each run begins with a rough one in PBEsol, which in a charged cell gives a BRMIX warning, as it starts from neutral atoms. Every run is a single point at a structure that r²SCAN relaxed in our DFT code, in a cell that a learned potential had quenched. A defect's structure is a minimum from a search about one site. It needn't be the lowest there, nor its charge the stable one. The cell has one defect for about 100 O, and a uniform background cancels any charge. Its O are matched to the perfect film's by the least movement, which also names any vacant site, and a distance from the defect is from the nearest of that site and its H. r²SCAN and LAK are meta-GGAs, and HSE06 is a screened hybrid. A shift is a core electron's binding energy, as XPS sees it, less its element's mean in the perfect cell. An initial-state shift has no hole, and is that of the depth of r²SCAN's 1s level, for the metals too. A shift with the hole comes from the cost in total energy of taking an electron from one atom's O 1s, In 3d, Ga 2p or Zn 2p shell and out of the cell, while the valence electrons relax, without spin, and the atoms and the other core electrons are held. That cost less the 1s level's depth is set against its mean over eight O, or two atoms of that metal, drawn at random from the perfect cell, and the difference is added to the initial-state shift. A defect's cell is aligned with the perfect one on the levels of the half of the atoms that lie furthest from the defect. The atoms described are any hydroxyl's O, the nearest metal to any H on metal and, where electrons are trapped, the nearby metal or pair of metals whose spheres gain most s electrons in r²SCAN. Beside an H, those must also match the metals that hold the electrons in our DFT code. If that leaves no O or no metal, the most changed one is added, which is that within 4 Å whose 1s level the defect moves most, up or down. In, Ga and Zn count as bonded to O within 2.65, 2.35 and 2.5 Å, and to H within 2.45, 2.2 and 2.25, and H to O within 1.3.", "film's_making": "The film is modelled by 7 cubic, periodic and stoichiometric cells of 161 atoms, with no surface and no hydrogen of their own. A learned potential cooled each from a melt, at 10 K/ps from 1,900 to 700 K, at no pressure. 1 more of this film's cells was dropped for beginning to crystallise. r²SCAN relaxed the cells to zero pressure, though a cube keeps a shear stress of about 1 GPa, and aged them: it put a vacancy (neutral, and +2) or a proton at each O, or a hydride beside each metal atom, relaxed, undid that and relaxed again, and kept any form that was over 0.04 eV lower with no O–O or metal–metal bond. A wider search can still find lower ones. A sputtered or ALD film isn't made so, and its structure may differ.", "known_errors": "An initial-state shift can have the wrong sign beside a defect: in our first 450 or so defects, r²SCAN's hole added 0.4 to 1.0 eV at a hydroxyl, and took 0.3 to 1.0 eV from a metal with trapped electrons, 0.2 ± 0.1 from a hydride's metal and 0.1 ± 0.2 from an O beside a vacancy. Beside a charged defect that was alone, with no free carriers, the shifts would be roughly 0.2 eV higher for each positive charge and lower for each negative one, which can be 100% of them, and that isn't added. The few drawn atoms leave the zero of the shifts with a hole unsure by about 0.04 eV, or 8% of a shift of 0.5 eV. In five defects' cells, a cutoff of 600 eV or four k-points moved r²SCAN's shifts by at most 0.01 eV, or 2% of their mean size. Between gases, such shifts were within about 5% of those of PySCF with all electrons, though each metal had only two or three gases. No larger cell was tried, and no second code has repeated a film.", "lab_check": "Against hydroxyls' measured O 1s shifts in eight crystalline hydroxides and oxyhydroxides, r²SCAN's were 14% (0.16 eV) off on average, mostly too small, which passes our bar of 25%. LAK's and HSE06's were 12% off. In amorphous InGaZnO₄, ZnGa₂O₄ and ZnAl₂O₄, seven separations of O 1s from a metal's line, less the same in that metal's own oxide, were 92% (0.23 eV) off in r²SCAN, which misses that bar, though the sources themselves scatter by 0.1 to 0.3 eV. The shifts of metal–metal bonds in GaSe and InSe had the right sign and were 33% too small, but are too few for a test. No shift at a vacancy or a hydride was checked.", "series": "XPS shifts: single H atoms in oxygen vacancies in amorphous In–Ga–Zn oxide (In:Ga:Zn = 2:1:2)", "cell": {"name": "cell 4, site 157", "atoms_with_no_defect": "In28 Ga14 Zn28 O91", "side_Å": 12.72, "film's_density_g/cm³": 6.03}, "charge": "+1", "hydrogen_is": "H on metal", "metals_about_the_vacant_site_in_the_perfect_film": "InGa2", "atoms_within_4_Å_of_the_defect_or_described_below,_by_their_numbers_in_this_cell,_xyz_in_Å": "the vacant site: -0.90 -0.20 -0.36; H 160: 0.00 0.00 0.00; Ga 29: 0.74 0.08 1.36; O 106: -1.61 -0.04 -2.21; Ga 35: -0.19 1.12 -1.89; O 102: -0.47 2.39 -0.53; O 134: 1.43 0.29 -2.07; O 149: 0.92 -1.77 1.74; In 21: -3.09 -1.45 -1.19; O 124: -1.66 -0.86 2.36; O 133: -1.95 -2.86 0.17; O 87: 0.23 1.33 2.61; O 130: -3.76 -0.23 0.34; O 145: 2.56 0.73 1.31; Zn 67: -3.43 1.72 -0.06; Zn 50: 1.85 -1.60 -2.11; Zn 53: -0.95 -2.59 1.81; Ga 41: -0.74 2.68 1.68; In 10: 3.13 0.94 -0.82; O 82: 3.14 -1.36 -0.50; O 113: -2.49 2.26 1.51; Ga 32: 2.57 -2.26 0.98; Ga 36: -3.43 -0.79 2.07; Ga 39: -2.97 0.78 -3.22; O 73: -2.28 -2.78 -2.62; O 123: -3.17 2.31 -1.94; O 119: 0.62 -2.99 -2.60", "about_this_form": ["The perfect film here is a lower form of the cell, to which the search for this defect led, though the drawn atoms are the first form's."], "atoms": [{"line": "O 1s of atom 145", "is": "the most changed O within 4 Å", "neighbours_(and_how_many_O_each_metal_has)": "Ga at 1.94 Å (3 O), In at 2.21 Å (6 O), In at 2.29 Å (6 O), In at 2.30 Å (6 O)", "from_the_defect_Å": 2.97, "in_the_perfect_film": "In at 2.05 Å (5 O), In at 2.09 Å (6 O), In at 2.09 Å (6 O)", "moved_from_there_Å": 0.58, "initial-state_shift_in_r²SCAN_eV": 0.41, "of_which_the_change_from_the_perfect_film_eV": 1.04, "shift_with_the_hole_eV": {"r²SCAN": 0.3, "LAK": 0.34, "HSE06": 0.32}}, {"line": "Ga 2p of atom 29", "is": "the nearest metal to an H on metal", "neighbours": "O at 1.85, 1.89 and 1.94 Å; H at 1.54 Å; nearest metal Ga at 2.99 Å", "from_the_defect_Å": 1.54, "in_the_perfect_film": "O at 1.78, 1.85, 1.86 and 1.89 Å; nearest metal Zn at 2.90 Å", "moved_from_there_Å": 1.12, "initial-state_shift_in_r²SCAN_eV": 0.32, "of_which_the_change_from_the_perfect_film_eV": 0.43, "shift_with_the_hole_eV": {"r²SCAN": 0.16, "LAK": 0.18, "HSE06": 0.13}}], "other_atoms_within_4_Å": {"columns": "the atom (and its neighbours), its distance from the defect in Å, its initial-state shift in r²SCAN, and the change in that from the perfect film, in eV", "rows": ["O 106 (InGa2, was In2Ga2) 1.99 0.25 0.69", "Ga 35 (4 O, was 5 O) 2.14 0.10 0.47", "O 102 (In2Ga2) 2.49 0.06 -0.26", "O 134 (In2GaZn) 2.53 -0.08 0.28", "O 149 (Ga2Zn2) 2.64 0.63 0.22", "In 21 (6 O) 2.65 0.04 0.38", "O 124 (GaZn2, was Ga2Zn) 2.90 -0.34 -0.58", "O 133 (In3Zn) 2.91 -0.01 0.31", "O 87 (InGa2Zn, was InGa2) 2.94 0.20 0.09", "O 130 (InGaZn2) 2.94 -0.09 -0.19", "Zn 67 (4 O) 3.19 -0.25 -0.14", "Zn 50 (4 O) 3.23 -0.02 0.43", "Zn 53 (4 O, was 5 O) 3.23 0.07 -0.07", "Ga 41 (5 O) 3.25 0.10 0.03", "In 10 (6 O) 3.37 -0.02 0.34", "O 82 (InGaZn2, was InGaZn) 3.46 0.46 0.96", "O 113 (GaZn2) 3.47 -0.12 0.02", "Ga 32 (4 O) 3.56 0.43 0.37", "Ga 36 (4 O) 3.56 0.01 -0.07", "Ga 39 (5 O, was 6 O) 3.66 0.10 0.17", "O 73 (In3) 3.70 -0.32 0.37", "O 123 (In2GaZn) 3.74 0.27 0.14", "O 119 (In3Zn, was In2Zn) 3.89 -0.14 0.46"]}, "initial-state_shifts_in_r²SCAN_of_the_cell's_90_O": {"mean_change_from_the_perfect_film_of_the_14_within_4_Å_eV": 0.25, "greatest_eV": {"here": 0.81, "at_the_same_sites_in_the_perfect_film": 0.92}, "number_over_+0.8_eV": {"here": 1, "at_the_same_sites_in_the_perfect_film": 2}}, "rough_addition_to_the_shifts_beside_the_defect_if_it_were_alone,_with_no_background_or_free_carriers,_as_a_point_charge_in_the_film's_calculated_static_permittivity_eV": 0.2, "mean_seconds_for_one_hole_on_16_vCPUs,_with_the_last_two_starting_from_r²SCAN's_orbitals": {"the start in PBEsol": 233, "r²SCAN": 378, "LAK": 456, "HSE06": 2237}, "run_times": ["r²SCAN ground state, with core levels and field gradients, in VASP, 2 runs (161 atoms): 397 to 567 s each on 16 vCPUs (AMD EPYC, Intel Xeon).", "single points with a core hole in r²SCAN, then LAK, then HSE06, in VASP, 2 runs (161 atoms): 2,890 to 3,721 s each on 16 vCPUs (AMD EPYC, Intel Xeon).", "LAK ground state, with core levels and field gradients, in VASP (161 atoms): 1,950 s on 16 vCPUs (AMD EPYC).", "HSE06 ground state, with core levels and field gradients, in VASP (161 atoms): 1,811 s on 16 vCPUs (AMD EPYC)."]}